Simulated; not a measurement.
{"formula": "LaNiAs", "space_group": "I4_1md", "property": "band gap", "method": {"name": "HSE06, without phonons or spin–orbit coupling", "program": "dft", "known_error": "In our tests HSE06 closed several narrow gaps, of up to 0.3 eV, and an optical one of 0.75 eV. A zero can also be false where the real crystal has a lower symmetry."}, "caution": "The crystal's structure or ground state is in some doubt; see the notes after the results.", "structure": {"cell": {"a": 4.145, "c": 14.349}, "sites": [["La", "4a", 0, 0, 0], ["Ni", "4a", 0, 0, 0.4134], ["As", "4a", 0, 0, 0.582]], "relaxed_in": "r²SCAN", "starting_structure": "a calculated one from the Alexandria database"}, "values": {"band_gap_eV": 0.0}, "ground_state": {"method": "r²SCAN", "program": "dft", "energy_above_hull_meV_per_atom": 58, "band_gap_eV": 0.0, "magnetic_order": "none"}, "notes_on_the_results": {"notes": ["The remaining notes are on the crystal's structure and ground state.", "Another structure of this formula, one built by analogy with a form of LaPdAs, in space group P6_3/mmc, lies 11 meV per atom below the crystal."]}, "run_times": {"this_property": ["HSE06 single point with band energies (6 atoms, 147 k-points, bands at 9 k-points): 2.9 min on 16 vCPUs (AMD EPYC)."]}}